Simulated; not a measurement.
{"formula": "TmIrSn", "space_group": "P-62m", "property": "barrier to an atom's migration", "of": {"atom": "Ir", "mechanism": "interstitial", "path": "the easiest"}, "method": {"name": "r²SCAN in a supercell, on paths from nudged elastic bands in the learned potential PET-OMat", "program": "Our DFT code, with UPET 0.3.1 and ASE 3.30 for the paths", "known_error": ""}, "notes": ["The barrier is the least energy, above the lowest form of one isolated interstitial, at which the hops that were found join into an endless path. The energy to make the interstitial, its binding to other defects, and zero-point motion are left out.", "The supercell has 54 atoms and repeats every 10.7 Å, with the crystal's lattice held. The interstitial is neutral, since the crystal is a metal.", "The potential's own figures, the hops' lengths and the size corrections come from structures that the learned potential PET-OMat relaxed and DFT didn't. The potential was trained on PBE.", "Each energy has its own size correction, for the strain between the defect and its periodic copies, which the potential finds in a cell of 324 atoms.", "The search follows a limited number of forms and hops, and can miss a lower path.", "Fixed settings of the search for hops, unless a run says otherwise: BFGS relaxes the defect's forms to 0.015 eV/Å or for 150 steps, whichever comes first. Each hop is first relaxed halfway along, in up to 5 of the roomiest ways past the atoms in between. Only hops that may bear on a barrier, and a few more, get a band, by one of those ways. Another way gets one only if its middle lies below that band's top, so a lower way can be missed. A band starts with 5 to 9 images between its ends, and has springs of 1 eV/Å² and the improved tangent. FIRE moves it to 0.3 eV/Å or for 25 steps, and then, with its top image climbing and looser limits for the others, to 0.04 eV/Å or for 80 steps. A band that passes a resting place is split there. A top image that hasn't settled is then moved on its own, by BFGS. A hop is given up if its ends relax to other places, if over 0.12 eV/Å is left on its top image, or if an atom jumps over 2.2 Å between images. In a larger cell BFGS relaxes each form and saddle to 0.01 eV/Å or for 110 steps, with a saddle kept from moving along its unstable mode, or along its band if none is found. It counts as lost there if its fastest atom's distance to one of its 4 nearest neighbours changes by over 0.3 Å. Any band still running 120 minutes into the search is stopped, and so is any relaxation at 180 minutes.", "Fixed settings of the denser bands in PET-OMat: up to 12 hops that still have no saddle, and may decide the easiest path or the barrier that was asked for, get such bands from two starts, and keep the lower. Those have 7 to 35 images between their ends, whatever number the run has set, and springs of 5 eV/Å². FIRE moves them whole for up to 250 steps, and only then do their top images climb, by BFGS. They are given up 220 minutes into the search, and in this potential the search's other two limits on time are 180 minutes longer than usual.", "Fixed settings of DFT's correction of a hop: it takes up to 10 quasi-Newton steps, which start from the potential's force constants and move no atom over 0.2 Å. They end once the next is predicted to change the energy by under 0.02 eV, or 0.06 after the last that is allowed, and that change is added. A saddle whose first forces reach 0.15 eV/Å (rms) is also tested by a step off it, if any step is left.", "The values leave out spin–orbit coupling.", "The remaining notes are on the crystal's structure and ground state.", "Tm is calculated as trivalent, with its 4f electrons held in the core, so their moment and levels are left out. Its PAW file is pslibrary's, regenerated with an added f projector that was set by agreement with VASP.", "The ground state's values with spin–orbit coupling are our DFT code's without it, plus the changes that VASP finds in r²SCAN, since our DFT code can't add it with our PAW files that hold 4f electrons in the core."], "caution": "Some of these results are doubtful; see the notes after them.", "structure": {"cell": {"a": 7.446, "c": 3.827}, "sites": [["Tm", "3f", 0.4037, 0, 0], ["Ir", "1a", 0, 0, 0], ["Ir", "2d", "1/3", "2/3", 0.5], ["Sn", "3g", 0.737, 0, 0.5]], "relaxed_in": "r²SCAN", "starting_structure": "a calculated one from the Materials Project"}, "values": {"barrier_eV": 0.5, "path_crosses_the_crystal": "along c", "hops_calculated_in_DFT": [{"between": "form B and form A", "atoms_move_by_Å": [2.26, 1.97], "saddle_above_the_lowest_form_eV": 0.5}, {"between": "form B and form A", "atoms_move_by_Å": [2.26, 1.97], "saddle_above_the_lowest_form_eV": 0.5}, {"between": "form B and form B", "atoms_move_by_Å": [1.97, 1.97], "saddle_above_the_lowest_form_eV": 0.5}, {"between": "form A and form A", "atoms_move_by_Å": [2.27, 2.26], "saddle_above_the_lowest_form_eV": 0.5}, {"between": "form B and form A", "atoms_move_by_Å": [2.26, 1.97], "saddle_above_the_lowest_form_eV": 0.5}, {"between": "form A and form A", "atoms_move_by_Å": [2.26, 2.26], "saddle_above_the_lowest_form_eV": 0.5}, {"between": "form B and form B", "atoms_move_by_Å": [1.97, 1.97], "saddle_above_the_lowest_form_eV": 0.5}], "energy_above_the_lowest_form_eV": {"form B": 0.0, "form A": 0.06}, "neighbours_of_the_atom_that_moves_farthest": {"at_the_limiting_saddle": "2 Ir at 2.53 to 2.67 Å and 3 Tm at 2.64 Å", "nearest_other_atom_there": "Sn at 2.99 Å", "nearest_Ir_when_it_is_on_its_lattice_site": "5 at 3.83 to 4.30 Å"}, "size_correction_in_the_barrier_eV": 0.02, "by_the_learned_potential_alone": {"barrier_eV": 0.37, "energies_along_the_limiting_hop_without_size_correction_eV": [0.01, 0.12, 0.26, 0.19, 0.08, 0.06, 0.0], "limiting_hop_bows_by_Å": 0.6}}, "ground_state": {"method": "r²SCAN", "program": "our DFT code", "energy_above_hull_meV_per_atom": 0, "magnetic_order_without_4f_moments": "none"}, "notes_on_the_results": {"notes": ["As the potential relaxes it, without DFT, the interstitial can rest in several forms. Form A is at (0.26, 0.48, 0.00), with 2 Tm at 2.48 to 2.57 Å, 2 Ir at 2.52 Å and 2 Sn at 2.65 Å. Form B, which is 0.09 eV higher, is at (0.31, 0.60, 0.00), with 2 Ir at 2.51 Å and 3 Tm at 2.54 to 2.82 Å. Form C, which is 0.23 eV higher, is at (0.00, 0.34, 0.50), with 2 Tm at 2.51 Å, 3 Sn at 2.57 to 2.82 Å and 2 Ir at 2.58 Å.", "The potential's figures are counted from its own lowest form, which it puts 0.09 eV below the one that is lowest in r²SCAN.", "On the potential's interstitial and saddle, r²SCAN found forces of 0.11 eV/Å (rms). Relaxing them in r²SCAN moved atoms by up to 0.11 Å. That took 1 step for the interstitial and 1 step for the saddle.", "Of 23 candidate hops, the potential has a finished band for 22. With no correction for the cell's size, it has the limiting hop's top at 0.26 eV. The lowest hops that this calculation left to the potential are one from form B to form B, of 0.79 Å in the ab plane, with its top at 0.07 eV; one from form B to form A, of 0.75 Å in the ab plane, at 0.07 eV; one from form B to form C, of 2.84 Å, at 1.14 eV. Those with no finished band include one from form A to form A, of 3.33 Å along ⟨1 −1 0⟩, whose roughly relaxed middle lies at 1.17 eV.", "Joining hops into one network in all three directions takes 1.29 eV without a size correction, by a calculation that rests partly on structures which only the potential relaxed.", "To the potential this lattice is squeezed, with a mean pressure of 2.8 GPa, which can shift its own values.", "In the supercell the potential has 0.26 eV for the saddle that limits its own easiest path, and on the same structures, with no atom moved, a second potential, MACE-MPA-0, has 0.10 eV.", "The remaining notes are on the crystal's structure and ground state.", "Learned potentials relaxed some other structures of this formula and put them higher, and DFT didn't calculate them, so one may still be lower."]}, "run_times": {"this_property": ["The learned potential PET-OMat, relaxations and nudged elastic bands for an interstitial's hops, then single points of the smaller cell in MACE-MPA-0 (55 atoms, at least 22 paths, minima and saddles relaxed again with 325 atoms): 22 min on 16 vCPUs (AMD EPYC).", "The learned potential PET-OMat, finite-difference Hessian to precondition DFT's steps, 9 runs (55 atoms): 24 to 51 s each on 4 vCPUs, summing to 5.2 min.", "Our DFT code, r²SCAN single point, 18 runs (55 atoms, 50 k-points): 54 s to 4.0 min each on 16 vCPUs, summing to 44 min.", "Together these used 18 vCPU-hours."]}}